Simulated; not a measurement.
{"formula": "KZrSnF7", "space_group": "Pmna", "property": "Bader charges", "method": {"name": "r²SCAN, with Bader's analysis of the density", "program": "our DFT code", "known_error": "In our tests on over 100 crystals, our DFT code's and VASP's mean charges of an element differed by 0.01 e in the median, and by about 0.3 e at most, in perchlorates, where our DFT code's match a calculation with all the electrons."}, "notes": ["A Bader charge is not an oxidation state: in a salt it's usually smaller, and in an alloy it also counts how the atoms share the space.", "Our own script averages the atoms' charges, and gives any maximum of the density on a bond between two like atoms of a non-metal or metalloid to those atoms.", "The values leave out spin–orbit coupling.", "The remaining notes are on the crystal's structure and ground state.", "The gap of a halide in r²SCAN is typically 25 to 35% too narrow, by our tests."], "values": {"mean_charges_e": {"K": 0.92, "Zr": 2.89, "Sn": 1.62, "F": -0.78}, "mean_basin_volumes_Å3": {"K": 20.7, "Zr": 9.3, "Sn": 23.4, "F": 14.4}}, "structure": {"cell": {"a": 8.356, "b": 5.949, "c": 12.428}, "sites": [["K", "4g", 0.25, 0.2875, 0.25], ["Zr", "4h", 0, 0.2493, 0.5851], ["Sn", "4h", 0, 0.2601, 0.9078], ["F", "4e", 0.3559, 0, 0], ["F", "4h", 0, -0.0019, 0.6933], ["F", "4h", 0, 0.3729, 0.4275], ["F", "4h", 0, 0.3828, 0.0836], ["F", "4h", 0, 0.403, 0.7413], ["F", "8i", 0.2343, 0.346, 0.6087]], "relaxed_in": "r²SCAN", "starting_structure": "a measured one from the Crystallography Open Database"}, "ground_state": {"method": "r²SCAN", "program": "our DFT code", "energy_above_hull_meV_per_atom": 0, "magnetic_order": "none"}, "run_times": {"this_property": ["Our DFT code, r²SCAN single point with Bader charges (40 atoms, 105 k-points): 27 s on 16 vCPUs (AMD EPYC)."]}}